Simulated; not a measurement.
{"formula": "Ti2PtIn", "space_group": "P4/mmm", "property": "Bader charges", "method": {"name": "r²SCAN, with Bader's analysis of the density", "program": "our DFT code", "known_error": "In our tests on over 100 crystals, our DFT code's and VASP's mean charges of an element differed by 0.01 e in the median, and by about 0.3 e at most, in perchlorates, where our DFT code's match a calculation with all the electrons."}, "notes": ["A Bader charge is not an oxidation state: in a salt it's usually smaller, and in an alloy it also counts how the atoms share the space.", "Our own script averages the atoms' charges, and gives any maximum of the density on a bond between two like atoms of a non-metal or metalloid to those atoms.", "Electrons between the atoms, as in an electride, count as an atom's unless the density has a maximum there.", "The values leave out spin–orbit coupling.", "The remaining notes are on the crystal's structure and ground state.", "r²SCAN can give a metal moments that are too large, or that the real one lacks, and can choose the wrong order."], "values": {"mean_charges_e": {"Ti": 1.17, "Pt": -1.99, "In": -0.36}, "mean_basin_volumes_Å3": {"Ti": 11.6, "Pt": 25.5, "In": 19.8}}, "structure": {"cell": {"a": 4.057, "c": 4.16}, "sites": [["Ti", "2e", 0, 0.5, 0.5], ["Pt", "1a", 0, 0, 0], ["In", "1c", 0.5, 0.5, 0]], "relaxed_in": "r²SCAN", "starting_structure": "a calculated one from the Alexandria database"}, "ground_state": {"method": "r²SCAN", "program": "our DFT code", "energy_above_hull_meV_per_atom": 52, "magnetic_order": "antiferromagnetic"}, "run_times": {"this_property": ["Our DFT code, r²SCAN single point with Bader charges (8 atoms, 1,536 k-points, spin-polarised): 29 s on 16 vCPUs (AMD EPYC)."]}}